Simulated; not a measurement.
{"formula": "Zr2TiRu5B2", "space_group": "P4/mbm", "property": "optical response and colour of a metal", "method": {"name": "r²SCAN", "program": "dft", "known_error": "In our tests on 21 metals, its reflectance near 633 nm missed the measured one by 4 percentage points in the median, but by 19 to 28 in copper, TiN and AuAl₂, and in an earlier test by 38 in VN."}, "notes": ["The spectrum is that of independent particles, without local fields or spin–orbit coupling. The free electrons' damping isn't calculated, but taken as 0.1 eV. The transitions between bands are smeared by 0.1 eV, and their lifetimes, which would smooth peaks and dips, are left out.", "A reflectance is a flat surface's at normal incidence, and the colour is that of its mirror reflection in daylight. They and ε are means over polarisations. The film is free-standing and has that mean ε, and the sunlight is AM1.5G. The sphere is far smaller than the wavelength, and a value for a range is a mean over photon energy.", "The lowest plasmon is taken as the first energy at which ε₁ rises through zero with an ε₂ under 2, or under 5 if that zero is sharp. The strongest peak of energy loss can lie far higher. Over 8 eV ε₁ often grazes zero, so the plasmon can be many eV wide, and another zero could have counted. Its energy hasn't been tested against measurement."], "values": {"unscreened_plasma_energy_of_free_electrons_eV": 3.39, "least_unscreened_plasma_energy_over_polarisations_eV": 3.29, "polarisation_of_plasmon_and_onset": "none, as they are those of the mean ε", "lowest_plasmon_eV": 22.43, "interband_onset_eV": null, "reflectance_percent": {"450 nm": 56, "550 nm": 54, "633 nm": 52, "650 nm": 51}, "permittivity_at_633_nm": {"ε1": 19, "ε2": 24}, "interband_ε2": {"0.5 eV": 30, "0.75 eV": 34, "1 eV": 22, "1.25 eV": 20, "1.5 eV": 18, "2 eV": 24, "3 eV": 27, "5 eV": 15}, "colour_CIELAB": {"L*": 78, "a*": -1, "b*": -2, "C*": 2}, "sunlight_absorbed_by_an_opaque_piece_percent": 46, "daylight_through_a_10_nm_film_percent": 15, "width_of_hyperbolic_range_eV": 0.0, "absorption_of_a_small_sphere_in_water_um2_per_um3": {"400 to 700 nm": 7.1, "700 to 1350 nm": 4.2}, "mean_interband_ε2_from_800_to_2500_nm": 24}, "structure": {"cell": {"a": 9.363, "c": 3.083}, "sites": [["Zr", "4g", 0.1752, 0.6752, 0], ["Ti", "2a", 0, 0, 0], ["Ru", "2c", 0, 0.5, 0.5], ["Ru", "8j", 0.0714, 0.2157, 0.5], ["B", "4g", 0.3765, 0.8765, 0]], "relaxed_in": "r²SCAN", "starting_structure": "a calculated one from the Alexandria database"}, "ground_state": {"method": "r²SCAN", "program": "dft", "energy_above_hull_meV_per_atom": 0, "magnetic_order": "none"}, "notes_on_the_results": {"notes": ["The free electrons' plasma energy is 3.39 eV (3.3 across c and 3.6 along c). The mean ε₁ first rises through zero at 0.63 eV, but with an ε₂ of 29 that is too damped to count as a plasmon. The lowest zero that is sharp, or has little loss, is the plasmon at 22.43 eV.", "Up to 8 eV, the mean ε₂ of the transitions between bands has a local peak of 29 at 2.5 eV. It is already over 1 at 0.3 eV, the lowest energy that is looked at, so no onset is given. A clear window, in which it stays under 1 just above the plasmon, is looked for only where the plasmon lies under 5 eV.", "At 633 nm, depending on the polarisation, it reflects 49% across c and 58% along c, a contrast of 10 points by the unrounded values.", "Between 0.5 and 5 eV, a small sphere of it in water absorbs with its most prominent peak at 1.44 eV, where its cross-section for each volume is 5.8 μm² per μm³ and ε is 4.9 + 15i for the polarisation that absorbs most. By 5 eV that cross-section has risen further, to 37. The sphere's plasmon needs ε₁ near −3.5 and a small ε₂.", "From 3.26 eV to 3.59 eV, ε₁ is negative for one polarisation and positive for another, and that is the widest of several such stretches. But to count as hyperbolic it has to be larger in size than ε₂ in both, and no such range is 0.05 eV wide. Within that stretch it comes nearest at 3.38 eV, where ε is −1.7 + 24i across c and 1.7 + 24i along c."]}, "run_times": {"this_property": ["r²SCAN single point with independent-particle optics (20 atoms, 224 k-points, 112-point k-mesh for the optics, 289 bands, k·p interpolation between the k-points): 4.5 min on 4 vCPUs (AMD EPYC)."]}}